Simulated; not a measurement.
{"formula": "PrNbO4", "space_group": "C2/c", "property": "band gap", "method": {"name": "HSE06, without phonons or spin–orbit coupling", "program": "our DFT code"}, "notes": ["Real 4f levels can lie within the gap, and absorb light below it.", "Coordinates of k are in the reciprocal axes of the conventional cell.", "The remaining notes are on the crystal's structure and ground state.", "Pr is calculated as trivalent, with its 4f electrons held in the core, so their moment and levels are left out. Its PAW file is pslibrary's, regenerated with an added f projector that was set by agreement with VASP.", "Pr's filled 4f level can really lie above the anions' bands, and narrow the gap greatly. Pr₂O₃'s measured optical gap is 3.9 eV (quoted by Boust et al., arXiv:2110.00400), while in our test HSE06 gave 5.3 with Pr's 4f shell frozen."], "structure": {"cell": {"a": 7.382, "b": 11.471, "c": 5.237, "beta": 132.08}, "sites": [["Pr", "4e", 0, 0.1281, 0.25], ["Nb", "4e", 0, 0.6097, 0.25], ["O", "8f", 0.1516, 0.2932, 0.6595], ["O", "8f", 0.2419, 0.4658, 0.1787]], "relaxed_in": "r²SCAN", "starting_structure": "a calculated one from the Materials Project"}, "values": {"band_gap_eV": 5.35, "gap_type": "indirect", "valence_top_at": "Γ", "conduction_bottom_at": "zone-boundary point k = (0, 1, 0)", "least_direct_gap_eV": 5.38, "least_direct_gap_at": "zone-boundary point k = (0, 1, 0)"}, "ground_state": {"method": "r²SCAN", "program": "our DFT code", "energy_above_hull_meV_per_atom": 0, "band_gap_eV": 4.29, "magnetic_order_without_4f_moments": "none"}, "notes_on_the_results": {"on_the_method": {"known_error": "In our tests on 35 oxides of early transition metals to which it gave over 4 eV, HSE06's gap was always wider than the measured one, mostly an edge of absorption, by 1.0 eV on average."}}, "run_times": {"this_property": ["Our DFT code, HSE06 single point with band energies (12 atoms, 32 k-points, bands at 7 k-points): 76 s on 16 vCPUs (AMD EPYC)."]}}